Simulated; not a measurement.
{"formula": "Sc5SiSe4", "space_group": "I4/m", "property": "electric field gradients and quadrupole couplings", "method": {"name": "r²SCAN", "program": "dft", "known_error": "In our tests on 74 crystals, 83 quadrupole couplings of various elements lay typically 10% from the measured ones, and within 25% four times in five, though small ones can be far off."}, "notes": ["The gradients are for atoms at rest. Vzz is the tensor's principal value of largest size. A coupling is the size of eQVzz/h, for the isotope's tabulated quadrupole moment Q (Stone, IAEA, INDC(NDS)-0833, 2021). A site's number counts its element's sites in the structure's order."], "caution": "Some of these results are doubtful; see the notes after them.", "structure": {"cell": {"a": 8.669, "c": 5.45}, "sites": [["Sc", "2a", 0, 0, 0], ["Sc", "8h", 0.2149, 0.4056, 0], ["Si", "2b", 0, 0, 0.5], ["Se", "8h", 0.0971, 0.6974, 0]], "relaxed_in": "r²SCAN", "starting_structure": "a calculated one from the Alexandria database"}, "values": {"sites": {"Sc1": {"Vzz_1e21_V_per_m2": -3.89, "asymmetry": 0.0, "Vzz_axis": "along c (towards a neighbouring Si)", "isotope": "45Sc", "quadrupole_coupling_size_MHz": 20.7, "highest_NQR_line_MHz": 4.43}, "Sc2": {"Vzz_1e21_V_per_m2": -2.18, "asymmetry": 0.09, "Vzz_axis": "at right angles to c (along its bonds to Se and Si)", "isotope": "45Sc", "quadrupole_coupling_size_MHz": 11.6, "highest_NQR_line_MHz": 2.48}, "Si": {"Vzz_1e21_V_per_m2": 1.62, "asymmetry": 0.0}, "Se": {"Vzz_1e21_V_per_m2": 1.94, "asymmetry": 0.3}}}, "ground_state": {"method": "r²SCAN", "program": "dft", "energy_above_hull_meV_per_atom": 4, "magnetic_order": "none"}, "notes_on_the_results": {"notes": ["At Si and Se, a coarser mesh of k-points may change the gradient by up to a quarter, or by 0.04 × 10²¹ V/m² where it is small."]}, "run_times": {"this_property": ["r²SCAN single point with electric field gradients, 2 runs (10 atoms): 12 s (1,215 k-points) and 15 s (2,048 k-points) on 16 vCPUs (AMD EPYC)."]}}